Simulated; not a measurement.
{"formula": "HfCuAu", "space_group": "P4/mmm", "property": "a calculation that gave no result", "of": {"calculation": "magnetocrystalline anisotropy", "settings": {"functional": "r2SCAN", "self-consistent": false}}, "method": {"name": "magnetocrystalline anisotropy, for the crystal as relaxed in r²SCAN", "program": "dft"}, "caution": "The crystal's structure or ground state is in some doubt; see the notes after the results.", "structure": {"cell": {"a": 3.404, "c": 8.638}, "sites": [["Hf", "1a", 0, 0, 0], ["Hf", "1d", 0.5, 0.5, 0.5], ["Cu", "2g", 0, 0, 0.3375], ["Au", "2h", 0.5, 0.5, 0.1804]], "relaxed_in": "r²SCAN", "starting_structure": "a calculated one from the Open Quantum Materials Database"}, "ground_state": {"method": "r²SCAN", "program": "dft", "energy_above_hull_meV_per_atom": 66, "magnetic_order": "ferrimagnetic", "kind_of_order_is_decided_in_this_method": false}, "notes_on_the_results": {"notes": ["The anisotropy is not settled, since the spins' response to spin–orbit coupling could not be solved.", "The remaining notes are on the crystal's structure and ground state.", "The magnetic order is undecided, since a rougher run with opposed spins, which are slight within the atomic spheres, ended near or below parallel spins and wasn't followed up. DFT often gives a metal weak moments that the real one lacks, so this one's may not be real."]}, "run_times": {"this_calculation": ["r²SCAN single point with force-theorem magnetic anisotropy, stopped by an error (6 atoms, 432 k-points, spin-polarised): 30 s on 16 vCPUs (Intel Xeon)."]}}